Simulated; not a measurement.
{"formula": "Ca3VPd12", "space_group": "P4/mmm", "property": "relaxed structure and formation energy", "method": {"name": "r²SCAN", "program": "dft", "known_error": "On magnetic metals in our tests, it missed measured formation enthalpies by 0.08 eV per atom and volumes by 2% on average. Its competing phases and elements may have used any of our builds. Put on one zero, their energies agreed within 0.13 meV per atom in nine of ten, but about one magnetic run in fifty ended in another state."}, "notes": ["A learned potential took the relaxation's first steps, and DFT finished it. No distortion of lower symmetry was looked for, except any that an order of spins or orbitals brings, so the crystal may be unstable against one.", "The hull is built from a list of measured and predicted phases of these elements, in the same method. Most of those were relaxed by a learned potential and then loosely by DFT, which in a few left the potential's cell as it was.", "In our tests the cohesive energies of 22 transition metals missed by 0.4 eV per atom on average, and a compound carries its elements' errors in proportion.", "The states at the Fermi level are averaged over about 0.1 eV.", "A label such as Ca1 counts that element's sites, in the structure's order.", "Our list of phases has no other structure of this formula, so none was compared.", "r²SCAN can give a metal moments that are too large, or that the real one lacks, and can choose the wrong order."], "values": {"formation_energy_eV_per_atom": -0.462, "energy_above_hull_meV_per_atom": 36, "cohesive_energy_eV_per_atom": 4.22, "band_gap_eV": 0.0, "states_at_fermi_level_per_eV_per_atom": 0.64, "unenhanced_sommerfeld_coefficient_mJ_per_K2_per_mol_of_atoms": 1.52, "density_g_per_cm3": 9.15, "volume_Å3_per_atom": 16.43, "magnetic_order": "antiferromagnetic", "kind_of_order_is_decided_in_this_method": true, "net_moment_μB_per_formula_unit": 0.0, "dimensions_of_bonding": 3, "is_polar": false, "nearest_neighbours_Å": {"Pd–Pd": 2.7, "V–Pd": 2.7, "Ca–Pd": 2.85}, "neighbours": {"Ca1 and Ca2": "12 Pd at 2.85 to 2.95 Å [cuboctahedron]", "V": "12 Pd (8 at 2.70 and 4 at 2.85 Å) [cuboctahedron]", "Pd1 and Pd3": "4 Ca at 2.85 Å and 8 Pd at 2.91 to 2.92 Å [cuboctahedron]", "Pd2": "8 Pd at 2.70 Å and 4 V at 2.85 Å [cuboctahedron]", "Pd4": "8 Pd (4 at 2.85 and 4 at 2.91 Å) and 4 Ca (2 at 2.88 and 2 at 2.91 Å) [cuboctahedron]", "Pd5": "2 V at 2.70 Å, 8 Pd (2 at 2.70, 4 at 2.85 and 2 at 2.92 Å) and 2 Ca at 2.95 Å [cuboctahedron]"}, "shortest_distances_of_other_pairs_Å": {"Ca–V": 3.95}, "lowest_mixture_of_other_formulas": [{"formula": "CaPd3", "space_group": "R-3m", "share_of_atoms": 0.75, "formation_energy_eV_per_atom": -0.571, "structure_is_by_analogy": true}, {"formula": "VPd3", "space_group": "I4/mmm", "share_of_atoms": 0.25, "formation_energy_eV_per_atom": -0.278, "structure_is_from": "the Materials Project"}], "energy_above_that_mixture_meV_per_atom": 36}, "structure": {"cell": {"a": 4.026, "c": 16.217}, "sites": [["Ca", "1a", 0, 0, 0], ["Ca", "2g", 0, 0, 0.2565], ["V", "1b", 0, 0, 0.5], ["Pd", "1c", 0.5, 0.5, 0], ["Pd", "1d", 0.5, 0.5, 0.5], ["Pd", "2h", 0.5, 0.5, 0.2587], ["Pd", "4i", 0, 0.5, 0.1292], ["Pd", "4i", 0, 0.5, 0.3891]], "relaxed_in": "r²SCAN", "before_relaxation": {"source": "a calculated one from the Alexandria database", "space_group": "P4/mmm", "cell": {"a": 4.053, "c": 16.392}, "sites": [["Ca", "1a", 0, 0, 0], ["Ca", "2g", 0, 0, 0.2568], ["V", "1b", 0, 0, 0.5], ["Pd", "1c", 0.5, 0.5, 0], ["Pd", "1d", 0.5, 0.5, 0.5], ["Pd", "2h", 0.5, 0.5, 0.2599], ["Pd", "4i", 0, 0.5, 0.1296], ["Pd", "4i", 0, 0.5, 0.391]]}}, "notes_on_the_results": {"notes": ["The formation energy is relative to fcc Ca, bcc V and fcc Pd (ferromagnetic in r²SCAN, unlike the real metal; the moments lower that metal by about 10 meV per Pd atom)."]}, "run_times": {"relaxation_and_ground_state": ["The learned potential PET-OMat, first guess at the structure, which DFT may not use (16 atoms): 10 s on 4 vCPUs (AMD EPYC).", "r²SCAN single point, 3 runs (16 atoms): from 24 s (144 k-points, spin-polarised, light settings) to 33 s (32 k-points, spin-polarised) on 4 vCPUs, summing to 84 s.", "r²SCAN single point, 7 runs (spin-polarised): from 17 s (32 atoms, 72 k-points, light settings) to 84 s (32 atoms, 324 k-points) on 16 vCPUs (AMD EPYC), summing to 4.1 min.", "r²SCAN relaxation, 2 runs (spin-polarised, 5 steps): 30 s (16 atoms, 243 k-points) and 60 s (32 atoms, 100 k-points) on 16 vCPUs.", "r²SCAN single point with band energies (32 atoms, 324 k-points, bands at 63 k-points, spin-polarised): 1.7 min on 16 vCPUs (AMD EPYC).", "Together these used 2.1 vCPU-hours."]}}